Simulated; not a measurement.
{"formula": "Ta4Al5", "space_group": "I4/mmm", "property": "orbital make-up of the electronic states", "method": {"name": "r²SCAN, with Löwdin's projections of the states", "program": "our DFT code", "known_error": "In our tests on 61 crystals, our DFT code and VASP agreed within 0.05 eV on a centre and 1 point on a share nine times in ten, but another choice of orbitals often changes a share by 10 to 60% of itself, and typically moves a centre by 0.1 eV, or by 0.3 for an early metal's d and 0.7 for a metal's p."}, "notes": ["Our DFT code projects the states on free atoms' orbitals, made orthogonal by Löwdin's method, and our own script averages over energy, so counts and shares are approximate.", "A shell's centre is the mean energy of the middle 80% of its filled states, over all its element's atoms, and its marks are the means around their 10% and 90% points. Its count includes its share of the bonds, so a formally empty shell has one too.", "Energies are from the Fermi level, and states are counted down to −17 eV. A shell may have gaps between its marks, so its centre is a mean and needn't be a level. Weight in a distant band can pull a mark far out, and the centre too.", "Densities of states are of both spins, and are converged to about 5%, except beside narrow peaks and in dips. Those at the Fermi level are averaged over about 0.1 eV, so beside a steep edge they take in its tail.", "The rest of the states lies in shells that aren't named, such as most elements' outer s, or in no orbital, as between the atoms. Most metals' empty p shells aren't projected on, so their neighbours' counts and shares take in part of that weight.", "These states are calculated without spin–orbit coupling, which would split Ta 5d."], "structure": {"cell": {"a": 8.819, "c": 3.778}, "sites": [["Ta", "8i", 0.3196, 0, 0], ["Al", "2a", 0, 0, 0], ["Al", "8h", 0.3295, 0.3295, 0]], "relaxed_in": "r²SCAN", "starting_structure": "a calculated one from the Alexandria database"}, "values": {"filled_shells": {"Ta 5d": {"electrons_per_atom": 4.2, "centre_eV": -2.5, "lower_mark_eV": -5.2, "upper_mark_eV": -0.7}, "Al 3p": {"electrons_per_atom": 2.2, "centre_eV": -4.06, "lower_mark_eV": -8.1, "upper_mark_eV": -1.2}}, "states_at_the_fermi_level_per_eV_per_atom": 0.34, "mean_states_per_eV_per_atom_in_ranges_from_the_fermi_level": {"−1.5 to 0 eV": 0.49, "−0.3 to 0 eV": 0.29, "0 to 0.3 eV": 0.41, "0 to 1.5 eV": 0.55}, "shares_at_the_fermi_level_percent": {"Ta 5d": 68, "Al 3p": 21, "the rest": 10}, "states_at_the_fermi_level_per_eV_per_atom_of_its_element": {"Ta 5d": 0.52, "Al 3p": 0.13}}, "ground_state": {"method": "r²SCAN", "program": "our DFT code", "energy_above_hull_meV_per_atom": 56, "magnetic_order": "none"}, "notes_on_the_results": {"notes": ["Within 1.5 eV of the Fermi level the density of states, per eV and atom and averaged over about 0.1 eV, is highest (0.77) at −1.25 eV. Within 1.5 eV of the Fermi level it is lowest (0.28) at −0.15 eV."]}, "run_times": {"this_property": ["Our DFT code, r²SCAN single point with density of states (9 atoms, 10×10×10 k-mesh, 19×19×19 k-mesh for the density of states): 18 s on 16 vCPUs (AMD EPYC)."]}}